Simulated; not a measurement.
{"property": "binding of a point defect to a dislocation", "host": "GaP", "host_structure": "zinc-blende", "dislocation": "perfect screw dislocation", "burgers_vector": "1/2⟨110⟩, 3.86 Å long", "line": "⟨110⟩", "form": "glide set, reconstructed with a double period, which in r²SCAN lies 0.04 eV/Å above the lowest form found", "defect": "interstitial Li", "series": ["Interstitials at the perfect screw dislocation (glide set) in GaP, by defect", "Interstitial Li at the dislocations of GaP, by dislocation"], "definition": "The defect's energy in the perfect crystal less that at its best place found at the core, each over the same cell without it, so that a positive value means attraction. The defect is defined by the atoms added and removed, and may take any shape. The main value has the Fermi level at the middle of each method's own gap, and on each side the charge that HSE06 makes stable there, among those found. The cores' own bands keep their filling.", "cell": "A periodic cell of 576 atoms, 15.4 Å long along the line, has two straight dislocations of opposite sign. Each lies 19 Å from the nearest other, and the cell was strained to cancel its mean stress, except along the line. They were begun undissociated, and the cell is too small for widely split partials. One dislocation takes the defect.", "method": "Plane-wave PAW DFT in our DFT code, at 0 K, with no vibrations or spin–orbit coupling. Every run has a cutoff of 330 eV (the middle of its fade, and below the program's default for many elements) and Gaussian smearing of 0.01 eV. r²SCAN relaxed the structures, at its own lattice. The values in HSE06 and a dielectric-dependent r²SCAN hybrid (10.7% exact exchange, which is 1/ε∞ in r²SCAN) are single points on those. Each supercell's energy follows our DFT code's search for lower electronic states, magnetic ones included. The reference is a perfect supercell of 576 atoms with the same length along the line. Forces are under 0.02 eV/Å, at the k-point (¼, ¼, ¼). Charged cells have Kumagai and Oba's correction, with r²SCAN's static permittivity (a mean of 11.4), and the two cells are aligned by the potential at the atoms farthest from the cores. A charge counts only where our own test finds its carriers bound to the defect, and not spread through the cell or along a core. A carrier that only a hybrid's own relaxation would trap is missed.", "search": "At the core the learned potential PET-MAD made 96 relaxations, from unlike hollows and other places and from random leaps. At each charge of the main search another learned potential relaxed 76 starts. In 160 more in all, the interstitial had changed places with a near atom. DFT relaxed 17 structures: the lowest of those, and at other charges its own lowest and some with a bond opened. The perfect crystal was searched likewise, with 9 in DFT.", "known_errors": "This kind of calculation missed its small check against measurements. In Si, r²SCAN binds neutral O 44% and neutral B 90% more strongly than measured, and neutral Au 53% more weakly, though measurements average over sites. A weaker check of sites, mostly against images of nitride alloys, passed with 9 of 10: in eight cases in GaN, AlN and diamond (four from one experiment) r²SCAN puts the solute on the observed side of the core, as its size alone would, and in GaN it picks the dislocation that gathers more Al, but not the one that gathers more Mg. Binding energies in other hosts, and the charge levels, are unchecked. In 15 repeats, a cell with 1.8 times the atoms changed r²SCAN's binding by 0.025 eV (3%) on average, and by up to 0.08 eV (20%) for a charged dopant in GaAs. In 5, a longer line changed it by 0.016 eV (1%) on average. In 29 random cases, two searches from different seeds, one twice as wide and neither with exchanges of atoms, gave main values within 0.05 eV in 25. For a vacancy and an interstitial in SiC they differed by 0.6 and 0.7 eV (19 and 66%). In 6 cases the energy at some charge differed by over 0.1 eV, so the other charges and the levels are less sure. On 67 bindings in 14 semiconductors, r²SCAN in VASP differed by 0.024 eV (2%) on average, and at most by 0.18 eV (43%), for Cu in InP. That leaves out five in which VASP ended in another spin state, and those in which it gave no value. In 58 tests of r²SCAN, PBEsol and RPBE on small cells, these settings gave forces within 0.5% of those at 600 eV with the default cores.", "charge": {"at_the_core": -1, "in_the_perfect_crystal": 1}, "binding_energy_eV": {"r²SCAN": 0.85, "HSE06": 0.59, "dielectric-dependent r²SCAN hybrid": 0.8}, "agreement": "All find attraction. They span 0.26 eV, or 35% of their mean size.", "by_charge": {"+3": {"r²SCAN at the core": "4 P + 5 Ga at 2.36–2.83 Å, 0.0 μB, but not stable while the clean core is neutral, so the core itself may hold these carriers", "r²SCAN in the perfect crystal": "leaves holes in a band"}, "+2": {"r²SCAN at the core": "4 P + 5 Ga at 2.36–2.83 Å, 1.0 μB, but not stable while the clean core is neutral, so the core itself may hold these carriers", "r²SCAN in the perfect crystal": "not calculated"}, "+1": {"r²SCAN at the core": "6 P + 4 Ga at 2.59–3.10 Å, 0.0 μB", "r²SCAN in the perfect crystal": "4 P + 6 Ga at 2.39–2.79 Å, 0.0 μB", "binding_eV": {"r²SCAN": 0.53, "HSE06": 0.52}}, "0": {"r²SCAN at the core": "4 P + 4 Ga at 2.54–3.13 Å, 1.0 μB", "r²SCAN in the perfect crystal": "leaves electrons in a band"}, "−1": {"r²SCAN at the core": "4 P + 2 Ga at 2.43–2.95 Å, 0.0 μB", "r²SCAN in the perfect crystal": "3 P + 4 Ga at 2.35–2.76 Å, 0.0 μB, and metastable, as freeing carriers to a band gains 0.60 eV"}, "−3": {"r²SCAN at the core": "changes the other dislocation's bonds, probably by passing carriers to it", "r²SCAN in the perfect crystal": "not calculated"}}, "charge_levels": {"about": "Transitions between the charges that count, in eV above the perfect crystal's valence edge, so with no shallow, hydrogen-like ones. HSE06 has only the charges that r²SCAN makes stable in or near its gap, at the core or in the crystal. The core's are given only within the window in which the clean core stays neutral, as judged by the clean array's bands and by opening a bond to trap two carriers. Here it's narrowed by a deeper trap, which separate runs found by relaxing a guest's charged form without the guest.", "r²SCAN": {"crystal's_gap": 1.85, "in_the_perfect_crystal": "none found", "window": [0.16, 1.29], "at_the_core": {"+1/0": 0.65, "0/−1": 0.88}, "binding_eV_with_the_Fermi_level_at_the_window's_ends": [0.53, 1.58]}, "HSE06": {"crystal's_gap": 2.23, "in_the_perfect_crystal": "none found", "window": [0.4, 1.68], "at_the_core": {"+1/0": 1.05, "0/−1": 1.11}, "binding_eV_with_the_Fermi_level_at_the_window's_ends": [0.52, 1.72]}}, "by_place": {"about": "r²SCAN's binding at each unlike place that it relaxed, with the charge +1 there and in the perfect crystal.", "columns": ["x from the core's middle (Å)", "y", "the clean site's volume (% over the crystal's)", "nearest atoms", "binding (eV)"], "rows": [[-1.4, 1.0, 4.7, "6 P + 4 Ga at 2.59–3.10 Å", 0.53], [0.0, 1.8, 2.9, "5 P + 3 Ga at 2.47–2.89 Å", 0.37], [1.0, -0.7, 3.3, "4 P + 6 Ga at 2.63–3.17 Å", 0.1], [-5.3, -0.9, 1.0, "4 P + 5 Ga at 2.38–2.84 Å", 0.09]]}, "structures_in_r²SCAN": {"about": "Of the main states. Atoms are given in Å from the guest, with z along the line, and at the core y normal to {111}. The crystal's nearest neighbours are 2.36 Å apart. An interstitial's clean site is the six nearest atoms of the clean cell. A Löwdin charge depends on its basis, and suits only a comparison of the two places.", "clean_core": {"period_ang": 7.71, "in_7.71_ang_of_line": {"rings_of_3_4_5_or_7_atoms": {"5": 4, "7": 8}, "atoms_without_their_four_usual_neighbours": {"Ga bonded to 1 Ga and 3 P": 2, "P bonded to 3 Ga and 1 P": 2}}, "shortest_and_longest_bonds_ang": {"Ga–P": [2.3, 2.52], "P–P": [2.3, 2.3], "Ga–Ga": [2.62, 2.62]}, "least_and_greatest_bond_angle_deg": [91, 127]}, "at_the_core": {"ang_from_the_core's_middle": 1.2, "clean_site's_Voronoi_volume_percent_over_the_crystal's": 4.7, "electron's_potential_energy_at_the_clean_site_over_the_far_atoms'_eV": -0.05, "nearest_atoms": "4 P + 2 Ga at 2.43–2.95 Å", "host_atoms_that_moved_over_0.3_bonds": 0, "Lowdin_charge_e": 0.76, "moment_added_to_the_cell_muB": 0.0, "charge_correction_eV": 0.06, "atoms": ["Li 0.00 0.00 0.00", "P 1.52 -0.95 1.64", "P 1.41 -1.10 -1.64", "P -2.08 -0.75 -1.66", "P -0.02 2.22 1.66", "Ga 0.02 0.12 -2.94", "Ga -0.09 -0.05 2.95", "Ga -3.26 -0.01 0.24", "Ga -1.12 3.09 -0.25", "P -2.23 -0.83 2.30", "P 0.00 2.40 -2.30", "Ga 3.51 -0.18 -1.51", "Ga 1.39 -3.25 1.51", "Ga -2.03 -3.10 -1.12", "Ga 2.19 2.99 1.13", "P -3.36 2.34 -0.02", "P 3.38 2.18 -0.93", "P -0.86 -3.94 0.94", "Ga 3.53 -0.15 2.35"]}, "in_the_perfect_crystal": {"nearest_atoms": "4 P + 6 Ga at 2.39–2.79 Å", "host_atoms_that_moved_over_0.3_bonds": 0, "Lowdin_charge_e": 0.77, "moment_added_to_the_cell_muB": 0.0, "charge_correction_eV": 0.07, "atoms": ["Li 0.00 0.00 0.00", "P -1.13 0.80 -1.95", "P 0.00 -2.40 0.00", "P 2.26 0.80 0.00", "P -1.13 0.80 1.96", "Ga -1.14 -1.61 -1.97", "Ga 1.14 1.61 -1.97", "Ga 2.28 -1.61 0.00", "Ga -1.14 -1.61 1.97", "Ga 1.14 1.61 1.97", "Ga -2.28 1.61 0.00"]}}, "run_times": ["r²SCAN relaxation of the host alone in the dipole's cell, with a search for lower electronic states, in our DFT code (576 atoms): 46 s on one H200.", "a search of a defect's sites and shapes, with the learned potential PET-MAD, 2 runs (576 atoms): 285 to 565 s each on 16 vCPUs (AMD EPYC).", "r²SCAN relaxation of the defect in the dipole's cell, with a search for lower electronic states, in our DFT code, 17 runs (577 atoms): 44 to 96 s each on one H100.", "relaxations with a learned potential, and not DFT, 14 runs (577 atoms): 4 to 22 s each on one shared H100.", "r²SCAN relaxation of the host after the guest has left, in the dipole's cell, with a search for lower electronic states, in our DFT code (576 atoms): 54 s on one H100.", "HSE06 single point of the defect in the dipole's cell, with a search for lower electronic states, in our DFT code, 4 runs (577 atoms): 88 to 98 s each on one H100.", "HSE06 single point of the host alone in the dipole's cell, with a search for lower electronic states, in our DFT code (576 atoms): 79 s on one H200.", "r²SCAN relaxation of carriers that the clean core traps, in the dipole's cell, with a search for lower electronic states, in our DFT code, 4 runs (576 atoms): 43 to 82 s each on one H200.", "HSE06 single point of carriers that the clean core traps, in the dipole's cell, with a search for lower electronic states, in our DFT code (576 atoms): 101 s on one H100.", "HSE06 single point of carriers that the clean core traps, in the dipole's cell, with a search for lower electronic states, in our DFT code, 2 runs (576 atoms): 78 to 92 s each on one H200.", "dielectric-dependent r²SCAN hybrid single point of the defect in the dipole's cell, with a search for lower electronic states, in our DFT code (577 atoms): 119 s on one H100.", "dielectric-dependent r²SCAN hybrid single point of the host alone in the dipole's cell, with a search for lower electronic states, in our DFT code (576 atoms): 114 s on one H200.", "r²SCAN relaxation of the host alone in the perfect supercell, with a search for lower electronic states, in our DFT code (576 atoms): 35 s on one H200.", "r²SCAN relaxation of the defect in the perfect supercell, with a search for lower electronic states, in our DFT code, 9 runs (577 atoms): 43 to 89 s each on one H100.", "HSE06 single point of the defect in the perfect supercell, with a search for lower electronic states, in our DFT code, 2 runs (577 atoms): 93 to 94 s each on one H100.", "HSE06 single point of the host alone in the perfect supercell, with a search for lower electronic states, in our DFT code (576 atoms): 79 s on one H200.", "dielectric-dependent r²SCAN hybrid single point of the defect in the perfect supercell, with a search for lower electronic states, in our DFT code (577 atoms): 127 s on one H100.", "dielectric-dependent r²SCAN hybrid single point of the host alone in the perfect supercell, with a search for lower electronic states, in our DFT code (576 atoms): 112 s on one H200."]}